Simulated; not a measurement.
{"formula": "Y3Au4Ga4", "space_group": "Immm", "property": "relaxed structure and formation energy", "method": {"name": "r²SCAN", "program": "our DFT code", "known_error": "On alloys and other crystals with few anions or none in our tests, it missed measured formation enthalpies by 0.05 eV per atom and volumes by 1.5% on average. Its competing phases and elements may have used any of our builds. Put on one zero, their energies agreed within 0.13 meV per atom in nine of ten, but about one magnetic run in fifty ended in another state."}, "notes": ["A learned potential took the relaxation's first steps, and DFT finished it. No distortion of lower symmetry was looked for, except any that an order of spins or orbitals brings, so the crystal may be unstable against one.", "The values with spin–orbit coupling rest on a further run, with no atom moved. All the others leave it out. In our tests on six compounds, our DFT code and VASP differed by 0.01 eV per atom on average in the coupling's effect on the formation energy.", "The hull is built from a list of measured and predicted phases of these elements, in the same method. Most of those were relaxed by a learned potential and then loosely by DFT, which in a few left the potential's cell as it was.", "In our tests the cohesive energies of 22 transition metals missed by 0.4 eV per atom on average, and a compound carries its elements' errors in proportion.", "The states at the Fermi level are averaged over about 0.1 eV.", "A label such as Y1 counts that element's sites, in the structure's order.", "The formation energy is relative to hcp Y (ferromagnetic in r²SCAN, unlike the real metal; the moments lower that metal by about 40 meV per Y atom), fcc Au and α-Ga.", "Our list of phases has no other structure of this formula, so none was compared."], "structure": {"cell": {"a": 3.665, "b": 4.389, "c": 27.785}, "sites": [["Y", "2a", 0, 0, 0], ["Y", "4j", 0.5, 0, 0.3571], ["Au", "4i", 0, 0, 0.4504], ["Au", "4j", 0.5, 0, 0.1877], ["Ga", "4i", 0, 0, 0.2573], ["Ga", "4j", 0.5, 0, 0.0952]], "relaxed_in": "r²SCAN", "before_relaxation": {"source": "a calculated one from the Alexandria database", "space_group": "Immm", "cell": {"a": 3.608, "b": 4.495, "c": 28.119}, "sites": [["Y", "2a", 0, 0, 0], ["Y", "4j", 0.5, 0, 0.3576], ["Au", "4i", 0, 0, 0.4505], ["Au", "4j", 0.5, 0, 0.1868], ["Ga", "4i", 0, 0, 0.2593], ["Ga", "4j", 0.5, 0, 0.0946]]}}, "values": {"formation_energy_eV_per_atom": -0.774, "energy_above_hull_meV_per_atom": 31, "cohesive_energy_eV_per_atom": 4.17, "band_gap_eV": 0.0, "states_at_fermi_level_per_eV_per_atom": 0.39, "unenhanced_sommerfeld_coefficient_mJ_per_K2_per_mol_of_atoms": 0.92, "density_g_per_cm3": 9.91, "volume_Å3_per_atom": 20.31, "magnetic_order": "none", "formation_energy_with_spin_orbit_eV_per_atom": -0.801, "band_gap_with_spin_orbit_eV": 0.0, "states_at_fermi_level_with_spin_orbit_per_eV_per_atom": 0.38, "dimensions_of_bonding": 3, "is_polar": false, "nearest_neighbours_Å": {"Au–Ga": 2.53, "Y–Au": 3.12}, "neighbours": {"Y1": "8 Au at 3.17 Å, 4 Ga at 3.22 Å and 2 Y at 3.66 Å", "Y2": "6 Au (4 at 3.12 and 2 at 3.17 Å), 6 Ga (4 at 3.15 and 2 at 3.32 Å) and 2 Y at 3.66 Å", "Au1": "2 Ga at 2.53 Å, 1 Au at 2.75 Å and 6 Y at 3.17 Å", "Au2": "5 Ga (1 at 2.57, 2 at 2.66 and 2 at 2.68 Å) and 4 Y at 3.12 Å", "Ga1": "4 Au (2 at 2.66 and 2 at 2.68 Å), 4 Ga at 2.89 Å and 2 Y at 3.32 Å", "Ga2": "3 Au (2 at 2.53 and 1 at 2.57 Å) and 6 Y (4 at 3.15 and 2 at 3.22 Å)"}, "lowest_mixture_of_other_formulas": [{"formula": "YAuGa", "space_group": "Imm2", "share_of_atoms": 0.545, "formation_energy_eV_per_atom": -0.921, "structure_is_by_analogy": true}, {"formula": "YAu2Ga2", "space_group": "P4/nmm", "share_of_atoms": 0.455, "formation_energy_eV_per_atom": -0.667, "structure_is_from": "OQMD"}], "energy_above_that_mixture_meV_per_atom": 31}, "notes_on_the_results": {"notes": ["The relaxed crystal is itself among the listed phases, one from Alexandria.", "No lower state came from starting with parallel or opposed spins."]}, "run_times": {"relaxation_and_ground_state": ["The learned potential PET-MAD, first guess at the structure, which DFT may not use (11 atoms): 21 s on 4 vCPUs (AMD EPYC).", "Our DFT code, r²SCAN single point, 11 runs: from 11 s (11 atoms, 144 k-points, spin-polarised, light settings) to 2.2 min (22 atoms, 100 k-points, spin-polarised, light settings) on 4 vCPUs, summing to 8.6 min.", "Our DFT code, r²SCAN single point (11 atoms, 144 k-points, light settings): 3 s on one H100 GPU.", "Our DFT code, r²SCAN single point (22 atoms, 100 k-points, spin-polarised, light settings): 44 s on 16 vCPUs (AMD EPYC).", "Our DFT code, r²SCAN relaxation, 2 runs (11 atoms, 5 steps): 27 s (200 k-points) and 30 s (392 k-points) on 4 vCPUs.", "Our DFT code, r²SCAN single point with band energies (11 atoms, 256 k-points, bands at 174 k-points): 41 s on 4 vCPUs (Intel Xeon Platinum 8375C).", "Our DFT code, r²SCAN single point with density of states (11 atoms, 128 k-points, 1,024-point k-mesh for the density of states): 62 s on 4 vCPUs (Intel Xeon Platinum 8375C).", "Our DFT code, r²SCAN+SOC single point with density of states (11 atoms, 128 k-points, 1,024-point k-mesh for the density of states): 35 s on 16 vCPUs (AMD EPYC).", "Together these used 67 vCPU-minutes and 3 s of an H100."]}}